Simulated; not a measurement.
{"material": "amorphous Co₇₈Zr₁₅B₇", "nominal_atomic_percent": {"B": 7.0, "Co": 78.0, "Zr": 15.0}, "how_its_cells_were_made": "The learned potential PET-OMat-S 1.0 cooled 4 melts of about 100 atoms (starting temperature 3100 to 3600 K) at 86 to 98 K/ps, with its pressure corrected to DFT's, to 45% of their starting temperature, and then to 300 K in a few ps. VASP, in r²SCAN at one k-point, with collinear spin from a ferromagnetic start, then relaxed each glass's atoms and volume at 0 K. So fast a quench leaves more disorder than a real glass has, and the composition may really crystallise or unmix.", "cell": "Number 2 of 4. One cell's values scatter about the glass's.", "atoms_in_the_cell": {"B": 7, "Co": 79, "Zr": 15}, "structure": {"method": "A learned potential's quench, relaxed in r²SCAN by VASP.", "cubic_cell_side_angstrom": 10.707, "positions_angstrom": {"B": [[9.32, 4.89, 9.4], [9.28, 3.6, 4.2], [4.64, 5.24, 3.37], [1.31, 10.12, 10.39], [4.79, 7.32, 0.85], [7.11, 3.27, 7.62], [8.79, 8.72, 8.37]], "Co": [[7.75, 10.37, 2.6], [4.62, 6.39, 6.16], [4.47, 4.22, 5.07], [1.96, 10.14, 1.7], [10.7, 9.13, 9.15], [2.69, 7.68, 6.0], [7.23, 7.1, 6.56], [3.34, 1.38, 6.91], [10.12, 6.63, 1.83], [7.92, 1.34, 7.62], [3.38, 10.58, 10.52], [1.13, 0.67, 6.8], [0.42, 9.82, 3.56], [2.15, 5.04, 9.13], [8.29, 5.41, 0.37], [8.66, 4.86, 7.32], [9.62, 7.58, 6.9], [0.06, 2.96, 2.84], [1.4, 1.06, 9.12], [6.13, 1.44, 2.38], [5.56, 8.56, 5.29], [5.76, 6.45, 8.31], [2.77, 5.74, 4.46], [3.88, 0.7, 2.18], [4.54, 1.66, 4.34], [10.15, 2.43, 7.49], [0.22, 3.5, 9.62], [2.36, 5.22, 6.72], [3.45, 6.8, 8.25], [8.07, 6.62, 2.85], [9.71, 10.43, 7.31], [0.7, 9.0, 5.98], [6.81, 8.48, 8.88], [8.43, 6.69, 8.84], [8.24, 2.99, 5.84], [0.28, 8.74, 0.93], [6.88, 3.41, 0.96], [4.11, 7.58, 3.93], [9.87, 7.43, 4.39], [4.64, 8.38, 9.76], [4.97, 8.51, 7.4], [1.68, 3.1, 7.74], [4.93, 1.86, 0.4], [7.52, 9.46, 6.83], [7.55, 1.29, 0.2], [2.04, 5.2, 0.64], [9.35, 2.86, 0.67], [6.11, 2.6, 9.28], [5.77, 2.3, 6.39], [8.49, 3.05, 9.26], [6.2, 6.24, 4.39], [5.34, 9.94, 3.44], [8.75, 4.46, 2.46], [6.18, 5.5, 1.93], [10.68, 4.58, 1.08], [7.53, 8.41, 4.28], [3.59, 1.96, 9.19], [8.42, 2.05, 2.77], [6.97, 4.78, 9.15], [10.67, 6.32, 10.08], [1.15, 7.26, 8.0], [1.75, 1.38, 2.99], [3.65, 6.22, 2.0], [6.53, 4.81, 6.36], [10.59, 4.01, 5.78], [9.25, 9.59, 5.14], [8.15, 10.36, 9.36], [9.86, 1.15, 9.49], [2.12, 4.3, 2.74], [0.66, 6.36, 5.72], [6.45, 6.86, 10.59], [4.26, 3.29, 2.44], [0.12, 5.16, 7.89], [4.89, 10.61, 6.09], [8.57, 5.5, 5.0], [0.09, 5.21, 3.7], [3.81, 8.82, 1.89], [9.29, 8.79, 2.66], [6.06, 7.84, 2.45]], "Zr": [[2.63, 9.61, 8.04], [2.32, 7.69, 10.56], [6.61, 3.61, 3.86], [2.25, 2.94, 5.07], [8.6, 8.23, 0.25], [7.13, 0.61, 4.97], [5.56, 0.24, 8.52], [5.9, 9.93, 0.73], [4.41, 4.01, 7.73], [10.1, 0.46, 1.36], [2.86, 10.16, 4.62], [4.6, 4.77, 10.66], [10.22, 1.26, 4.84], [1.53, 7.53, 3.09], [2.06, 2.44, 0.62]]}}, "density": {"method": "The volume that VASP's r²SCAN gave after the learned potential's quench.", "known_error": "Against 31 measured amorphous metals it was 3% high on average, and its root-mean-square error in a change was 9%.", "g_per_cm3": 8.25}}